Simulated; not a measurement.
{"material": "MoB on AlGaAs₂(001)", "family": "metallic compounds on III–V and II–VI semiconductors", "design": {"semiconductor": "AlGaAs2", "face": "(001)", "contact": "MoB"}, "name": "MoB on AlGaAs₂(001)", "semiconductor": "AlGaAs2", "semiconductor_face": "(001)", "contact": "MoB", "contact_structure": "relaxed from COD 9008953", "contact_space_group": "I4_1/amd", "spin": "none, so any magnetic order is left out", "terminating_element": null, "segregated_element": null, "method": "Periodic cells of alternating semiconductor and contact, each with two interfaces and its own orientation of the contact, which takes the strain. The learned potential PET-MAD chose each cell's endings and arrangement. Our DFT code then relaxed all but the semiconductor's middle in r²SCAN (PAW, 480 eV). A barrier joins r²SCAN's Fermi level to the bulk's HSE06 band edges through the electrostatic potential in that middle, with spin–orbit coupling in the valence edge. It and the interface energy are means of the cell's two interfaces. The interface energy is against the bulk semiconductor and the strained contact, whose strain energy is the learned potential's, at the chemical potentials given, which are in the middle of any range that is left free, and against the pure element for any added atoms. That with no reservoir has each cell at the potentials that favour it least, of those that the two crystals allow with the difference between the two mixed elements held as given. A relaxation has settled once its forces are under 0.12 eV/Å and the next step promises under 0.03 eV, or once they are under 0.35 eV/Å and two steps have gained under 0.03 eV.", "check_against_measurements": {"summary": "This method failed its comparison with measurements on such contacts. Against 47 published barriers of cleanly laid contacts on III–V crystals, nearly all pure metals and two on an antimony-covered face, it was 0.30 eV off (root mean square), and 0.19 eV too low on average. The difference between two contacts on one crystal was 0.22 eV off, which is worse than the 0.17 eV of predicting none, though the difference between two semiconductors under one metal did beat that. These compounds, the ordered alloys and interface energies are unchecked. So these values are this method's, and aren't known to be a real contact's.", "properties": {}}, "notes": ["with one cell, the barrier is that of the arrangement found, and another search could give a different one", "arsenic's chemical potential is against its layers as r²SCAN relaxed them, which lie much further apart than in grey arsenic", "every interface is clean and at 0 K; the search lets the outer 3 to 4 Å of each crystal mix, which for a reactive metal can take up most or all of the contact, as that may be only 11 Å thick", "the search is short and can miss the lowest arrangement, and the barriers have no image lowering or band bending", "the k-mesh is shifted to leave out the zone's centre, so states at a band's very edge aren't sampled; a negative barrier means that the Fermi level lies in the band, and its size is rough", "VASP supplied the band edges' small steps from the k-mesh to the true extrema, and the spin–orbit shift", "the two mixed elements' chemical potentials differ as the energies of formation of AlAs and GaAs do, or as nearly as the contact allows", "AlGaAs₂ is an ordered crystal, which stands for the alloy with equal parts", "a parent compound's calculated gap is 0.2 to 0.4 eV too narrow, so this crystal's is probably narrower than the real alloy's"], "caution": "Some of these results are doubtful; see the notes after them.", "electron_barrier_eV": 1.0, "hole_barrier_eV": 0.74, "hse06_band_gap_eV": 1.74, "interface_energy_J_per_m2": 1.94, "interface_energy_with_no_reservoir_J_per_m2": 2.25, "values_are": "means over the cells", "cells_without_a_result": 0, "barrier_standard_error_eV": 0.14, "barrier_standard_error_is": "from the 0.14 eV by which such a contact's cells usually scatter", "chemical_potentials_against_the_elements_eV": {"Al": -0.79, "Ga": -0.45, "As": -0.45, "Mo": -0.53, "B": -0.53}, "cells": [{"contact_face": "(001)", "contact_strains_percent": [1.9, 1.9], "area_angstrom2": 80.6, "formula": "Al20As47B80Ga20Mo80", "electron_barrier_eV": 1.0, "hole_barrier_eV": 0.74, "interface_energy_J_per_m2": 1.94, "rough_electron_barriers_at_the_semiconductors_upper_and_lower_faces_from_the_field_in_its_middle_eV": [0.93, 1.07], "k_mesh": [4, 4, 1], "largest_force_eV_per_angstrom": 0.054, "relaxation_settled": true, "thickest_mixed_layer_angstrom": 0.0, "contact_atoms": 160, "contact_atoms_over_3.6_angstrom_from_the_semiconductors": 124, "structure_from_the_learned_potential": {"lattice_angstrom": [[4.015, 8.029, 0.0], [-8.029, 4.015, 0.0], [-1.497, 1.486, 45.282]], "species": ["Mo", "Mo", "Mo", "Mo", "Mo", "Mo", "Mo", "Mo", "B", "B", "B", "B", "B", "B", "B", "B", "B", "B", "B", "B", "B", "B", "B", "B", "Mo", "Mo", "Mo", "Mo", "Mo", "Mo", "Mo", "Mo", "As", "As", "As", "As", "As", "As", "Al", "Al", "Al", "Al", "Al", "As", "As", "As", "As", "As", "Ga", "Ga", "Ga", "Ga", "Ga", "As", "As", "As", "As", "As", "Al", "Al", "Al", "Al", "Al", "As", "As", "As", "As", "As", "Ga", "Ga", "Ga", "Ga", "Ga", "As", "As", "As", "As", "As", "Al", "Al", "Al", "Al", "Al", "As", "As", "As", "As", "As", "Ga", "Ga", "Ga", "Ga", "Ga", "As", "As", "As", "As", "As", "Al", "Al", "Al", "Al", "Al", "As", "As", "As", "As", "As", "Ga", "Ga", "Ga", "Ga", "Ga", "As", "As", "As", "As", "As", "As", "Mo", "Mo", "Mo", "Mo", "Mo", "Mo", "Mo", "Mo", "B", "B", "B", "B", "B", "B", "B", "B", "B", "B", "B", "B", "B", "B", "B", "B", "Mo", "Mo", "Mo", "Mo", "Mo", "Mo", "Mo", "Mo", "Mo", "Mo", "Mo", "Mo", "Mo", "Mo", "Mo", "Mo", "B", "B", "B", "B", "B", "B", "B", "B", "B", "B", "B", "B", "B", "B", "B", "B", "Mo", "Mo", "Mo", "Mo", "Mo", "Mo", "Mo", "Mo", "Mo", "Mo", "Mo", "Mo", "Mo", "Mo", "Mo", "Mo", "B", "B", "B", "B", "B", "B", "B", "B", "B", "B", "B", "B", "B", "B", "B", "B", "Mo", "Mo", "Mo", "Mo", "Mo", "Mo", "Mo", "Mo", "Mo", "Mo", "Mo", "Mo", "Mo", "Mo", "Mo", "Mo", "B", "B", "B", "B", "B", "B", "B", "B", "B", "B", "B", "B", "B", "B", "B", "B", "Mo", "Mo", "Mo", "Mo", "Mo", "Mo", "Mo", "Mo"], "cartesian_positions_angstrom": [[-2.509, 9.548, -15.489], [-1.518, 6.527, -15.489], [-7.524, 4.538, -15.488], [-0.52, 3.505, -15.488], [-4.505, 5.518, -15.453], [1.481, 7.543, -15.453], [-3.538, 2.525, -15.452], [-5.509, 8.53, -15.452], [-2.503, 4.514, -14.766], [-5.54, 3.526, -14.762], [0.51, 5.535, -14.741], [-4.539, 10.535, -14.741], [-3.517, 7.517, -14.735], [-0.512, 8.554, -14.734], [-1.522, 1.522, -14.735], [-6.522, 6.518, -14.734], [-2.015, 8.036, -13.84], [-3.05, 11.038, -13.829], [-0.979, 5.034, -13.83], [-4.022, 4.02, -13.789], [2.0, 6.028, -13.748], [-4.998, 6.991, -13.743], [0.968, 9.08, -13.742], [-0.008, 2.014, -13.735], [1.05, 4.021, -13.082], [2.954, 8.036, -13.081], [-2.006, 3.049, -13.044], [-6.032, 4.996, -13.043], [-2.932, 5.997, -13.042], [-1.096, 10.074, -13.037], [-0.012, 7.084, -13.016], [-4.013, 8.987, -13.014], [-0.857, 4.834, -11.567], [-3.171, 11.234, -11.571], [-4.022, 4.019, -11.552], [-2.01, 8.03, -11.451], [-5.514, 8.302, -11.026], [1.487, 7.763, -11.026], [-5.981, 6.004, -10.401], [-2.048, 2.027, -10.397], [-2.017, 9.939, -9.792], [-1.989, 6.135, -9.777], [2.008, 6.028, -9.503], [0.001, 2.01, -8.827], [-3.914, 2.065, -8.598], [-4.116, 5.972, -8.599], [-3.944, 10.018, -8.295], [-0.063, 6.046, -8.286], [0.048, 0.132, -7.147], [-0.044, 3.886, -7.145], [-4.014, 4.018, -7.118], [-4.036, 7.93, -7.042], [0.024, 8.137, -7.04], [-6.008, 4.042, -5.677], [1.959, 3.983, -5.677], [2.06, 8.061, -5.678], [-2.019, 3.988, -5.677], [-2.006, 8.029, -5.649], [-2.007, 10.037, -4.256], [-6.022, 6.022, -4.256], [2.007, 6.022, -4.256], [-2.007, 2.007, -4.256], [-2.007, 6.022, -4.256], [0.0, 10.037, -2.844], [-4.015, 6.022, -2.844], [-4.015, 10.037, -2.844], [0.0, 2.007, -2.844], [0.0, 6.022, -2.844], [-4.015, 4.015, -1.422], [-4.015, 8.029, -1.422], [0.0, 0.0, -1.422], [0.0, 4.015, -1.422], [0.0, 8.029, -1.422], [-6.022, 4.015, 0.0], [2.007, 4.015, 0.0], [2.007, 8.029, 0.0], [-2.007, 4.015, 0.0], [-2.007, 8.029, 0.0], [-2.007, 10.037, 1.411], [-6.022, 6.022, 1.411], [2.007, 6.022, 1.411], [-2.007, 2.007, 1.411], [-2.007, 6.022, 1.411], [0.0, 10.037, 2.822], [-4.015, 6.022, 2.822], [-4.015, 10.037, 2.822], [0.0, 2.007, 2.822], [0.0, 6.022, 2.822], [-4.015, 4.015, 4.245], [-4.015, 8.029, 4.245], [0.0, 0.0, 4.245], [0.0, 4.015, 4.245], [0.0, 8.029, 4.245], [-5.992, 4.002, 5.684], [2.043, 3.966, 5.677], [2.008, 8.026, 5.661], [-2.042, 4.055, 5.677], [-2.037, 8.034, 5.685], [-2.123, 2.031, 7.033], [2.122, 5.991, 7.032], [-2.008, 10.033, 7.113], [-2.148, 6.05, 7.132], [-5.884, 5.985, 7.133], [-0.019, 1.978, 8.247], [0.016, 6.035, 8.245], [-3.964, 9.914, 8.59], [-4.068, 2.117, 8.591], [-4.016, 6.017, 8.808], [0.002, 4.006, 9.538], [0.108, 7.986, 9.697], [3.898, 8.057, 9.701], [-3.98, 8.026, 10.438], [-4.047, 4.009, 10.439], [-1.732, 3.498, 11.079], [1.735, 4.512, 11.082], [2.001, 8.021, 11.456], [-2.004, 10.023, 11.598], [-6.894, 5.13, 11.617], [-1.134, 6.89, 11.619], [1.069, 6.038, 13.044], [-1.071, 1.976, 13.044], [-5.046, 4.014, 13.072], [-2.985, 8.013, 13.073], [-3.985, 11.094, 13.088], [-0.028, 8.961, 13.092], [-6.023, 7.05, 13.111], [-2.01, 4.977, 13.113], [-4.018, 6.012, 13.759], [-3.048, 2.983, 13.775], [-4.988, 9.04, 13.775], [-0.003, 4.004, 13.779], [-2.009, 10.027, 13.818], [-1.002, 6.996, 13.868], [-7.034, 5.03, 13.868], [2.006, 8.02, 13.872], [1.51, 4.525, 14.764], [-1.514, 3.486, 14.765], [-3.52, 9.53, 14.764], [-4.514, 2.496, 14.766], [-5.507, 5.505, 14.812], [-2.528, 6.523, 14.814], [-0.502, 0.489, 14.823], [0.497, 7.523, 14.825], [-0.494, 5.509, 15.481], [0.491, 2.507, 15.482], [-3.515, 4.505, 15.487], [-4.519, 7.525, 15.487], [2.512, 6.515, 15.496], [-2.516, 1.5, 15.498], [-6.524, 3.493, 15.5], [-1.51, 8.538, 15.501], [-1.509, 3.506, 17.271], [-0.5, 0.492, 17.28], [-5.52, 5.513, 17.274], [-4.516, 2.5, 17.273], [0.499, 7.522, 17.28], [1.508, 4.507, 17.271], [-3.514, 9.529, 17.273], [-2.51, 6.515, 17.274], [-3.515, 4.508, 17.961], [-2.51, 1.496, 17.964], [0.5, 2.5, 17.958], [-6.524, 3.504, 17.964], [-1.509, 8.521, 17.964], [-0.504, 5.511, 17.958], [2.506, 6.514, 17.963], [-4.518, 7.517, 17.961], [-3.011, 3.002, 18.991], [2.006, 8.019, 18.995], [-7.025, 5.009, 18.993], [-2.008, 10.027, 18.993], [-1.006, 7.015, 18.993], [-0.001, 4.005, 18.987], [-5.02, 9.022, 18.991], [-4.015, 6.012, 18.991], [-2.006, 5.007, 19.677], [-1.003, 2.0, 19.678], [-6.022, 7.017, 19.676], [-5.016, 4.004, 19.678], [0.0, 9.025, 19.679], [1.004, 6.01, 19.678], [-4.013, 11.029, 19.679], [-3.011, 8.02, 19.678], [-4.014, 6.012, 21.454], [-3.01, 3.001, 21.455], [0.0, 4.005, 21.454], [-7.026, 5.009, 21.454], [-2.007, 10.027, 21.455], [-1.003, 7.016, 21.454], [2.007, 8.02, 21.455], [-5.018, 9.023, 21.455], [-5.019, 4.004, 22.143], [-0.001, 9.022, 22.144], [-1.004, 1.996, 22.143], [-4.016, 11.029, 22.144], [-3.012, 8.018, 22.143], [-2.008, 5.007, 22.143], [1.003, 6.011, 22.143], [-6.022, 7.014, 22.142], [-3.514, 4.506, 23.171], [-2.51, 1.495, 23.171], [0.501, 2.499, 23.171], [-6.525, 3.502, 23.17], [-1.506, 8.52, 23.171], [-0.502, 5.509, 23.171], [2.508, 6.514, 23.171], [-4.517, 7.516, 23.17], [-5.52, 5.511, 23.857], [-4.517, 2.5, 23.858], [-1.505, 3.504, 23.858], [-0.502, 0.493, 23.858], [-3.513, 9.526, 23.858], [-2.509, 6.514, 23.858], [0.502, 7.518, 23.858], [1.506, 4.507, 23.858], [-3.512, 4.504, 25.635], [-2.511, 1.496, 25.636], [0.503, 2.501, 25.635], [-6.523, 3.502, 25.634], [-1.503, 8.52, 25.635], [-0.498, 5.509, 25.636], [2.509, 6.514, 25.635], [-4.515, 7.517, 25.633], [-5.52, 5.508, 26.318], [-4.518, 2.497, 26.322], [-1.506, 3.501, 26.323], [-0.505, 0.491, 26.32], [-3.513, 9.523, 26.319], [-2.506, 6.511, 26.32], [0.502, 7.516, 26.324], [1.506, 4.505, 26.322], [-5.019, 4.002, 27.352], [-0.001, 9.019, 27.352], [-1.004, 1.997, 27.349], [-4.016, 11.03, 27.347], [-3.008, 8.015, 27.346], [-2.005, 5.004, 27.349], [1.006, 6.011, 27.353], [-6.02, 7.014, 27.351], [-4.011, 6.008, 28.035], [-3.013, 2.998, 28.045], [0.006, 4.003, 28.045], [-7.024, 5.009, 28.035], [-2.004, 10.025, 28.038], [-0.996, 7.01, 28.044], [2.004, 8.021, 28.044], [-5.016, 9.02, 28.038]]}, "structure_relaxed_in_r2scan": {"lattice_angstrom": [[4.015, 8.029, 0.0], [-8.029, 4.015, 0.0], [-1.502, 1.492, 45.296]], "species": ["Mo", "Mo", "Mo", "Mo", "Mo", "Mo", "Mo", "Mo", "B", "B", "B", "B", "B", "B", "B", "B", "B", "B", "B", "B", "B", "B", "B", "B", "Mo", "Mo", "Mo", "Mo", "Mo", "Mo", "Mo", "Mo", "As", "As", "As", "As", "As", "As", "Al", "Al", "Al", "Al", "Al", "As", "As", "As", "As", "As", "Ga", "Ga", "Ga", "Ga", "Ga", "As", "As", "As", "As", "As", "Al", "Al", "Al", "Al", "Al", "As", "As", "As", "As", "As", "Ga", "Ga", "Ga", "Ga", "Ga", "As", "As", "As", "As", "As", "Al", "Al", "Al", "Al", "Al", "As", "As", "As", "As", "As", "Ga", "Ga", "Ga", "Ga", "Ga", "As", "As", "As", "As", "As", "Al", "Al", "Al", "Al", "Al", "As", "As", "As", "As", "As", "Ga", "Ga", "Ga", "Ga", "Ga", "As", "As", "As", "As", "As", "As", "Mo", "Mo", "Mo", "Mo", "Mo", "Mo", "Mo", "Mo", "B", "B", "B", "B", "B", "B", "B", "B", "B", "B", "B", "B", "B", "B", "B", "B", "Mo", "Mo", "Mo", "Mo", "Mo", "Mo", "Mo", "Mo", "Mo", "Mo", "Mo", "Mo", "Mo", "Mo", "Mo", "Mo", "B", "B", "B", "B", "B", "B", "B", "B", "B", "B", "B", "B", "B", "B", "B", "B", "Mo", "Mo", "Mo", "Mo", "Mo", "Mo", "Mo", "Mo", "Mo", "Mo", "Mo", "Mo", "Mo", "Mo", "Mo", "Mo", "B", "B", "B", "B", "B", "B", "B", "B", "B", "B", "B", "B", "B", "B", "B", "B", "Mo", "Mo", "Mo", "Mo", "Mo", "Mo", "Mo", "Mo", "Mo", "Mo", "Mo", "Mo", "Mo", "Mo", "Mo", "Mo", "B", "B", "B", "B", "B", "B", "B", "B", "B", "B", "B", "B", "B", "B", "B", "B", "Mo", "Mo", "Mo", "Mo", "Mo", "Mo", "Mo", "Mo"], "cartesian_positions_angstrom": [[-2.508, 9.545, -15.487], [-1.52, 6.521, -15.487], [-7.523, 4.534, -15.489], [-0.521, 3.502, -15.489], [-4.506, 5.517, -15.465], [1.48, 7.531, -15.461], [-3.536, 2.521, -15.464], [-5.507, 8.537, -15.46], [-2.511, 4.517, -14.755], [-5.531, 3.52, -14.756], [0.503, 5.534, -14.733], [-4.531, 10.533, -14.732], [-3.516, 7.513, -14.733], [-0.511, 8.554, -14.733], [-1.518, 1.527, -14.73], [-6.525, 6.51, -14.731], [-2.014, 8.033, -13.841], [-3.039, 11.038, -13.825], [-0.989, 5.029, -13.825], [-4.021, 4.019, -13.777], [2.001, 6.026, -13.754], [-5.009, 6.994, -13.739], [0.981, 9.073, -13.738], [-0.006, 2.011, -13.742], [1.052, 4.017, -13.092], [2.95, 8.036, -13.091], [-2.018, 3.03, -13.049], [-6.024, 5.008, -13.051], [-2.976, 5.985, -13.036], [-1.052, 10.082, -13.034], [0.012, 7.088, -13.014], [-4.04, 8.979, -13.014], [-0.826, 4.803, -11.565], [-3.201, 11.262, -11.566], [-4.022, 4.02, -11.459], [-2.013, 8.031, -11.448], [-5.514, 8.267, -11.0], [1.488, 7.793, -10.998], [-5.974, 5.988, -10.34], [-2.055, 2.043, -10.346], [-1.975, 9.956, -9.837], [-2.033, 6.114, -9.828], [2.008, 6.024, -9.517], [-0.001, 2.008, -8.804], [-3.913, 2.057, -8.57], [-4.113, 5.976, -8.569], [-3.918, 10.028, -8.323], [-0.092, 6.033, -8.317], [0.043, 0.119, -7.138], [-0.043, 3.895, -7.137], [-4.014, 4.016, -7.097], [-4.029, 7.952, -7.045], [0.016, 8.111, -7.044], [-6.013, 4.04, -5.669], [1.963, 3.993, -5.679], [2.052, 8.052, -5.679], [-2.016, 3.99, -5.668], [-2.007, 8.03, -5.647], [-2.007, 10.037, -4.256], [-6.022, 6.022, -4.256], [2.007, 6.022, -4.256], [-2.007, 2.007, -4.256], [-2.007, 6.022, -4.256], [0.0, 10.037, -2.844], [-4.015, 6.022, -2.844], [-4.015, 10.037, -2.844], [0.0, 2.007, -2.844], [0.0, 6.022, -2.844], [-4.015, 4.015, -1.422], [-4.015, 8.029, -1.422], [0.0, 0.0, -1.422], [0.0, 4.015, -1.422], [0.0, 8.029, -1.422], [-6.022, 4.015, 0.0], [2.007, 4.015, 0.0], [2.007, 8.029, 0.0], [-2.007, 4.015, 0.0], [-2.007, 8.029, 0.0], [-2.007, 10.037, 1.411], [-6.022, 6.022, 1.411], [2.007, 6.022, 1.411], [-2.007, 2.007, 1.411], [-2.007, 6.022, 1.411], [0.0, 10.037, 2.822], [-4.015, 6.022, 2.822], [-4.015, 10.037, 2.822], [0.0, 2.007, 2.822], [0.0, 6.022, 2.822], [-4.015, 4.015, 4.245], [-4.015, 8.029, 4.245], [0.0, 0.0, 4.245], [0.0, 4.015, 4.245], [0.0, 8.029, 4.245], [-5.998, 4.004, 5.668], [2.037, 3.969, 5.669], [2.007, 8.028, 5.656], [-2.037, 4.057, 5.669], [-2.031, 8.037, 5.668], [-2.114, 2.032, 7.032], [2.112, 5.993, 7.032], [-2.008, 10.035, 7.096], [-2.148, 6.057, 7.117], [-5.882, 5.984, 7.117], [-0.006, 1.969, 8.242], [0.005, 6.056, 8.245], [-3.962, 9.905, 8.579], [-4.069, 2.133, 8.579], [-4.015, 6.018, 8.787], [-0.002, 4.011, 9.53], [0.129, 8.019, 9.703], [3.88, 8.035, 9.698], [-3.972, 8.009, 10.415], [-4.062, 4.025, 10.417], [-1.745, 3.496, 11.052], [1.742, 4.519, 11.052], [2.006, 8.022, 11.425], [-2.01, 10.029, 11.556], [-6.912, 5.17, 11.61], [-1.123, 6.858, 11.61], [1.062, 6.034, 13.038], [-1.066, 1.98, 13.039], [-5.024, 4.017, 13.064], [-3.011, 8.011, 13.065], [-3.99, 11.066, 13.08], [-0.032, 8.99, 13.078], [-6.014, 7.053, 13.11], [-2.021, 4.974, 13.111], [-4.018, 6.014, 13.759], [-3.036, 2.995, 13.764], [-4.999, 9.031, 13.765], [-0.002, 4.006, 13.793], [-2.01, 10.028, 13.82], [-1.008, 7.003, 13.863], [-7.027, 5.023, 13.863], [2.005, 8.021, 13.877], [1.506, 4.522, 14.758], [-1.512, 3.49, 14.759], [-3.519, 9.527, 14.756], [-4.517, 2.5, 14.754], [-5.502, 5.501, 14.796], [-2.534, 6.526, 14.797], [-0.499, 0.478, 14.815], [0.492, 7.534, 14.815], [-0.488, 5.52, 15.487], [0.483, 2.491, 15.488], [-3.53, 4.504, 15.486], [-4.507, 7.523, 15.486], [2.511, 6.514, 15.499], [-2.519, 1.499, 15.498], [-6.525, 3.491, 15.516], [-1.509, 8.536, 15.516], [-1.512, 3.507, 17.26], [-0.502, 0.492, 17.27], [-5.52, 5.509, 17.268], [-4.523, 2.501, 17.265], [0.497, 7.519, 17.27], [1.507, 4.504, 17.26], [-3.512, 9.526, 17.265], [-2.515, 6.517, 17.267], [-3.517, 4.509, 17.963], [-2.511, 1.497, 17.964], [0.498, 2.502, 17.958], [-6.526, 3.506, 17.966], [-1.51, 8.52, 17.966], [-0.503, 5.51, 17.958], [2.506, 6.514, 17.964], [-4.518, 7.517, 17.962], [-3.012, 3.002, 18.983], [2.005, 8.02, 18.987], [-7.029, 5.012, 18.988], [-2.01, 10.028, 18.991], [-1.006, 7.014, 18.988], [-0.003, 4.006, 18.976], [-5.023, 9.023, 18.983], [-4.017, 6.013, 18.99], [-2.007, 5.011, 19.676], [-1.004, 2.001, 19.676], [-6.027, 7.015, 19.677], [-5.024, 4.005, 19.681], [-0.007, 9.023, 19.679], [0.998, 6.011, 19.677], [-4.012, 11.032, 19.679], [-3.011, 8.021, 19.681], [-4.015, 6.013, 21.456], [-3.014, 3.004, 21.456], [-0.003, 4.005, 21.461], [-7.03, 5.008, 21.459], [-2.01, 10.028, 21.458], [-1.009, 7.017, 21.458], [2.006, 8.021, 21.455], [-5.02, 9.023, 21.456], [-5.02, 4.006, 22.15], [-0.002, 9.024, 22.15], [-1.007, 2.0, 22.148], [-4.018, 11.031, 22.151], [-3.015, 8.019, 22.151], [-2.01, 5.008, 22.148], [1.001, 6.012, 22.147], [-6.024, 7.017, 22.148], [-3.515, 4.506, 23.174], [-2.512, 1.497, 23.174], [0.499, 2.501, 23.173], [-6.526, 3.503, 23.175], [-1.508, 8.522, 23.175], [-0.505, 5.511, 23.174], [2.506, 6.514, 23.174], [-4.52, 7.518, 23.175], [-5.525, 5.511, 23.868], [-4.52, 2.499, 23.87], [-1.508, 3.503, 23.866], [-0.504, 0.494, 23.863], [-3.516, 9.526, 23.866], [-2.51, 6.514, 23.863], [0.498, 7.517, 23.866], [1.502, 4.509, 23.87], [-3.518, 4.512, 25.645], [-2.51, 1.488, 25.646], [0.502, 2.497, 25.645], [-6.53, 3.509, 25.647], [-1.506, 8.515, 25.646], [-0.506, 5.517, 25.647], [2.504, 6.522, 25.645], [-4.517, 7.513, 25.646], [-5.523, 5.511, 26.339], [-4.52, 2.5, 26.339], [-1.509, 3.503, 26.334], [-0.506, 0.493, 26.34], [-3.516, 9.526, 26.339], [-2.511, 6.515, 26.34], [0.499, 7.518, 26.341], [1.505, 4.507, 26.338], [-5.024, 4.004, 27.364], [-0.005, 9.021, 27.368], [-1.008, 2.001, 27.359], [-4.019, 11.035, 27.359], [-3.012, 8.017, 27.358], [-2.009, 5.006, 27.359], [1.002, 6.016, 27.368], [-6.022, 7.018, 27.365], [-4.015, 6.01, 28.059], [-3.018, 3.004, 28.064], [0.002, 4.003, 28.064], [-7.031, 5.013, 28.059], [-2.007, 10.025, 28.065], [-1.0, 7.014, 28.064], [1.999, 8.021, 28.064], [-5.024, 9.026, 28.064]]}}], "notes_on_the_results": {"notes": ["in cell 1 the two interfaces together are rich in the semiconductor's anions, as the search could choose among a face's endings and add atoms; a real contact with fewer to draw on could have another barrier", "the search could add or remove atoms at the chemical potentials given, as if from a reservoir, and the interface energy includes what that gained; had the two crystals been their only source, with pure elements left over or the alloy's proportions shifted, the same cells would give 2.25 J/m², or less if those elements reacted in turn", "along (001) this ordered alloy is a stack of pure planes, and the search tried only three of each face's four endings, so which parent compound's layer meets the contact, and a surplus of up to a plane, may come from that limit or from only a slight preference"]}, "run_times": ["structure search with the learned potential PET-MAD, 3 runs (195 to 304 atoms): 1,000 to 1,508 s each on 16 vCPUs (AMD EPYC).", "r²SCAN relaxation in our DFT code (247 atoms): 507 s on 16 vCPUs (AMD EPYC).", "r²SCAN single point in our DFT code (247 atoms): 780 s on 60 vCPUs (AMD EPYC)."]}